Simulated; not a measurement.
{"formula": "HfRh3Si2", "space_group": "C2/m", "property": "orbital make-up of the electronic states", "method": {"name": "r²SCAN, with Löwdin's projections of the states", "program": "our DFT code", "known_error": "In our tests on 61 crystals, our DFT code and VASP agreed within 0.05 eV on a centre and 1 point on a share nine times in ten, but another choice of orbitals often changes a share by 10 to 60% of itself, and typically moves a centre by 0.1 eV, or by 0.3 for an early metal's d and 0.7 for a metal's p."}, "notes": ["Our DFT code projects the states on free atoms' orbitals, made orthogonal by Löwdin's method, and our own script averages over energy, so counts and shares are approximate.", "A shell's centre is the mean energy of the middle 80% of its filled states, over all its element's atoms, and its marks are the means around their 10% and 90% points. Its count includes its share of the bonds, so a formally empty shell has one too.", "Energies are from the Fermi level, and states are counted down to −12 eV, or −17 for Hf 5d and Si 3p. A shell may have gaps between its marks, so its centre is a mean and needn't be a level. Weight in a distant band can pull a mark far out, and the centre too.", "Densities of states are of both spins, and are converged to about 5%, except beside narrow peaks and in dips. Those at the Fermi level are averaged over about 0.1 eV, so beside a steep edge they take in its tail.", "The rest of the states lies in shells that aren't named, such as most elements' outer s, or in no orbital, as between the atoms. Most metals' empty p shells aren't projected on, so their neighbours' counts and shares take in part of that weight.", "These states are calculated without spin–orbit coupling, which would split Hf 5d."], "structure": {"cell": {"a": 15.662, "b": 3.826, "c": 9.487, "beta": 108.89}, "sites": [["Hf", "2a", 0, 0, 0], ["Hf", "4i", 0.1571, 0, 0.6874], ["Rh", "2d", 0, 0.5, 0.5], ["Rh", "4i", 0.0372, 0, 0.3232], ["Rh", "4i", 0.2193, 0, 0.3893], ["Rh", "4i", 0.3206, 0, 0.0436], ["Rh", "4i", 0.3842, 0, 0.8087], ["Si", "4i", 0.1955, 0, 0.129], ["Si", "4i", 0.3632, 0, 0.5511], ["Si", "4i", 0.458, 0, 0.2201]], "relaxed_in": "r²SCAN", "starting_structure": "a calculated one from the Alexandria database"}, "values": {"filled_shells": {"Hf 5d": {"electrons_per_atom": 2.8, "centre_eV": -2.73, "lower_mark_eV": -6.8, "upper_mark_eV": -0.5}, "Rh 4d": {"electrons_per_atom": 8.4, "centre_eV": -3.18, "lower_mark_eV": -5.7, "upper_mark_eV": -1.2}, "Si 3p": {"electrons_per_atom": 2.8, "centre_eV": -4.2, "lower_mark_eV": -6.4, "upper_mark_eV": -1.0}}, "states_at_the_fermi_level_per_eV_per_atom": 0.47, "mean_states_per_eV_per_atom_in_ranges_from_the_fermi_level": {"−1.5 to 0 eV": 0.66, "−0.3 to 0 eV": 0.46, "0 to 0.3 eV": 0.39, "0 to 1.5 eV": 0.41}, "shares_at_the_fermi_level_percent": {"Rh 4d": 47, "Hf 5d": 24, "Si 3p": 19, "the rest": 11}, "states_at_the_fermi_level_per_eV_per_atom_of_its_element": {"Hf 5d": 0.68, "Rh 4d": 0.44, "Si 3p": 0.27}}, "ground_state": {"method": "r²SCAN", "program": "our DFT code", "energy_above_hull_meV_per_atom": 75, "magnetic_order": "none"}, "notes_on_the_results": {"notes": ["Within 1.5 eV of the Fermi level the density of states, per eV and atom and averaged over about 0.1 eV, is highest (1.19) at the lower end of that range. Within 1.5 eV of the Fermi level it is lowest (0.28) at +0.45 eV."]}, "run_times": {"this_property": ["Our DFT code, r²SCAN single point with density of states (18 atoms, 400 k-points, 2,592-point k-mesh for the density of states): 5.9 min on 16 vCPUs (Intel Xeon)."]}}